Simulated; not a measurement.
{"formula": "K2Ag2SnTe4", "space_group": "Fmm2", "property": "refractive index and optical absorption", "method": {"name": "r²SCAN+rVV10 by independent particles, moved to HSE06's gap, without excitons, local fields, phonons or spin–orbit coupling", "program": "dft", "known_error": "In our tests on 54 crystals with direct gaps over 1.2 eV, it missed the refractive index measured below the gap by 3% on average, while Abbe numbers were about a quarter too high, and absorption near the edge was often only half the measured."}, "notes": ["If p, d or f levels of Te form a band edge, spin–orbit coupling mixes them, which can brighten a weak or forbidden transition, though not one that parity forbids, and can shrink the spread between polarisations.", "The onsets share the error of HSE06's gap. In our tests on 80 compounds of Cu or Ag, HSE06 missed the measured gap by 0.35 eV on average, and was usually too narrow.", "Coordinates of k are in the reciprocal axes of the conventional cell.", "The remaining notes are on the crystal's structure and ground state.", "r²SCAN+rVV10 puts Cu's and Ag's filled d levels too high, so such a compound's gap is typically 0.6 to 1.1 eV too narrow, and can close."], "structure": {"cell": {"a": 12.072, "b": 12.431, "c": 7.58}, "sites": [["K", "8b", 0.25, 0.25, 0], ["Ag", "8c", 0, 0.1133, 0.0958], ["Sn", "4a", 0, 0, 0.5197], ["Te", "8c", 0, 0.1761, 0.7451], ["Te", "8d", 0.1772, 0, 0.2828]], "relaxed_in": "r²SCAN+rVV10", "starting_structure": "a calculated one, made by putting other elements into a structure from the Materials Project or the Crystallography Open Database and relaxing it with the learned potential PET-OMat"}, "values": {"refractive_index_at_long_wavelengths": 2.86, "electronic_permittivity": 8.18, "refractive_index_at_589_nm": 3.87, "refractive_index_at_589_nm_by_polarisation": {"along a": 3.01, "along b": 3.97, "along c": 4.48}, "birefringence_at_long_wavelengths": 0.417, "birefringence_at_589_nm": 1.468, "abbe_number": null, "onset_of_direct_absorption_at_1_per_μm_eV": 1.6, "onset_above_band_gap_eV": 0.61, "onset_of_direct_absorption_at_10_per_μm_eV": 2.03, "direct_absorption_at_589_nm_per_μm": 15, "efficiency_of_an_ideal_solar_cell_0.5_μm_thick_by_direct_absorption_percent": 18.3}, "ground_state": {"method": "r²SCAN+rVV10", "program": "dft", "energy_above_hull_meV_per_atom": 1, "magnetic_order": "none"}, "notes_on_the_results": {"notes": ["Every transition is moved up by 0.45 eV, which makes the least direct gap 0.99 eV, as in HSE06. That is also its band gap.", "The transition across r²SCAN+rVV10's least direct gap, at the zone-boundary point k = (1, 1, 0), is forbidden or nearly so: its Kane energy 2|p|²/m is under 0.01 eV. The first transition at that point whose mean Kane energy is 1 eV or more lies 2.14 eV higher.", "Direct absorption that is under 1 per μm, but can still matter in a thick piece, begins at the least direct gap of 0.99 eV.", "Some polarisation reaches 1 per μm at 1.45 eV, and at 1.68 eV all of them do, a spread of 0.23 eV. By axis, it is first reached at 1.45 eV along a, 1.60 eV along b and 1.68 eV along c.", "Up to 8 eV, the mean ε₂, smoothed by 0.1 eV, has peaks of 9.1 at 2.3 eV, 10 at 4.5 eV and 8.9 at 5.8 eV.", "Light of 589 nm lies above the direct gap, so the index there is the real part of a complex one, which we haven't tested and which can change fast with the wavelength. The mean index doesn't rise from 656 nm to 486, where it is 3.56 and 2.65, so it has no Abbe number.", "Sunlight (AM1.5G) offers 48.9 mA/cm² above the band gap of 0.99 eV, of which a film 500 nm thick on a mirror, with no reflection at its front, absorbs 29.0. With only the radiative loss of a perfect absorber with that gap, a film's efficiency would be 18.3%."]}, "run_times": {"this_property": ["HSE06 single point with band energies (9 atoms, 4×4×4 k-mesh, bands at 1 k-point): 21 s on 16 vCPUs (AMD EPYC).", "HSE06 single point (9 atoms, 4×4×4 k-mesh): 21 s on 16 vCPUs (AMD EPYC).", "r²SCAN+rVV10 single point with independent-particle optics (9 atoms, 5×5×5 k-mesh, 117 bands, k·p interpolation between the k-points): 1.9 min on 4 vCPUs (Intel Xeon).", "r²SCAN+rVV10 single point with independent-particle optics (9 atoms, 5×5×5 k-mesh, 1 k-point for the optics, 16 empty bands): 51 s on 4 vCPUs (Intel Xeon).", "Together these used 22 vCPU-minutes."]}}